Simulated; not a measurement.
{"material": "Sb(0001) on Ta-ended Ta₂N(0001) (ε-Fe₂N structure)", "family": "metal films on conducting carbides and nitrides", "design": {"metal": "Sb(0001)", "substrate": "Ta2N(0001):Ta"}, "interface": "Sb(0001) on Ta-ended Ta₂N(0001) (ε-Fe₂N structure)", "metal_structure": "α-arsenic", "model": "A clean film on a clean face, at 0 K. It is strained to a common cell with at least six of its atoms to a layer, and never to a smaller one or a multiple of that, even where the two lattices match, so it usually meets the face at many different sites. The work of adhesion is the work to part them, or twice the metal's surface energy if that is less. The contact angle follows from it by the Young–Dupré equation.", "method": "r²SCAN+rVV10 with PAW at 450 eV, in the DFT code. The learned potential PET-MAD searched for the face's reconstruction and the film's placing, and DFT relaxed the lowest that it found, with the ceramic's lower half held and the film's outer layers rigid. There is no dipole correction. Each material's crystal and surface energy, and an insulator's band edges, were calculated once beforehand, and aren't among this design's timed runs.", "check_against_measurements": {"summary": "The work of adhesion was compared with published wetting, mostly read at second hand (Samsonov 1980, Xiao 1996, Nicholas 1998, Frage 2002, and others). Nearly all is of liquid drops, whose works were divided by 0.78, the median ratio of the liquids' measured tensions to the calculated surface energies. Only six pairs on these crystals were scored, too few for a verdict. Changes between Ag, Cu, Co and Ni on TiN were 0.89 J/m² off, against 1.68 for predicting none. The one change of substrate was 2.7 J/m² off, against a single doubtful angle for Co on ZrN, so the least change is supported only for a change of metal. On TiN and TiC, Ag, Cu, Co and Sn came out 0.5 to 1.2 J/m² too high. Pairs that reacted in the laboratory or were disputed were left out, though some are allowed here, such as Co on TiC. The angle was not scored, and the height is unchecked. Those six are all on the rock salt structure. Two that were found later, Cu on Mo₂C and Ag on Ti₂SnC, were missed by 0.1 and 0.2 J/m². The second was calculated to wet fully, so its value is just twice silver's surface energy. The other structures are unchecked, as are films of Sb, Bi and compounds.", "properties": {"work of adhesion": {"bar": "missed, with an error in a change of 1.30 J/m² where at most 0.45 was allowed, on 4 independent changes where 8 were needed", "least_change_taken_as_resolved": "1.5 J/m²"}}}, "warnings": ["This face's ending names its highest atoms, or an ionic crystal's highest cation, which needn't make up its whole outer plane.", "To fit the cell, the film is strained by over 7% in one direction, far more than a thick film would hold. The work to part is that strained film's, while the metal's surface energy, which sets the contact angle and caps the work of adhesion, is the unstrained one."], "caution": "Some of these results are doubtful; see the notes after them.", "work_of_adhesion_J_per_m2": 0.6, "work_to_part_J_per_m2": 2.76, "work_to_part_before_sides_relax_J_per_m2": 3.83, "work_to_part_by_PET_MAD_J_per_m2": 2.51, "contact_angle_degrees": 0, "metal_surface_energy_J_per_m2": 0.3, "ceramic_surface_energy_mean_of_both_faces_J_per_m2": 3.24, "first_layer_above_highest_ceramic_atom_angstrom": 2.15, "first_layer_to_nearest_ceramic_atom": {"Sb–Ta": {"least_angstrom": 2.69, "mean_angstrom": 2.8}, "Sb–N": {"least_angstrom": 3.44, "mean_angstrom": 3.96}}, "in_the_top_angstrom_of_a_cell_of_the_bare_face": "3 Ta", "area_angstrom2": 144.8, "film_principal_strains": [0.0773, -0.0792], "angle_as_laid_between_film_shortest_in_plane_bond_and_face_shortest_repeat_degrees": 13.9, "k_mesh": [3, 2, 1], "crystals": ["Ta₂N is indexed in P-31m, with a = 5.279 Å, c = 4.921 Å, as DFT relaxed it. It started from the Materials Project's entry mp-1079438, which PET-MAD relaxed first.", "Sb is indexed in R-3m, with a = 4.328 Å, c = 11.344 Å, as DFT relaxed it. It started from the Crystallography Open Database's entry 9009655, which PET-MAD relaxed first."], "structure_relaxed_by_PET_MAD": {"cell_angstrom": [[-5.279, 9.143, 0.0], [-10.558, -9.143, 0.0], [0.0, 0.0, 31.255]], "elements": ["Ta", "Ta", "Ta", "Ta", "Ta", "Ta", "Ta", "Ta", "Ta", "Ta", "Ta", "Ta", "Ta", "Ta", "Ta", "Ta", "Ta", "Ta", "N", "N", "N", "N", "N", "N", "Ta", "Ta", "Ta", "Ta", "Ta", "Ta", "Ta", "Ta", "Ta", "Ta", "Ta", "Ta", "Ta", "Ta", "Ta", "Ta", "Ta", "Ta", "N", "N", "N", "N", "N", "N", "N", "N", "N", "N", "N", "N", "Ta", "Ta", "Ta", "Ta", "Ta", "Ta", "Ta", "Ta", "Ta", "Ta", "Ta", "Ta", "Ta", "Ta", "Ta", "Ta", "Ta", "Ta", "N", "N", "N", "N", "N", "N", "Ta", "Ta", "Ta", "Ta", "Ta", "Ta", "Ta", "Ta", "Ta", "Ta", "Ta", "Ta", "Ta", "Ta", "Ta", "Ta", "Ta", "Ta", "N", "N", "N", "N", "N", "N", "N", "N", "N", "N", "N", "N", "Sb", "Sb", "Sb", "Sb", "Sb", "Sb", "Sb", "Sb", "Sb", "Sb", "Sb", "Sb", "Sb", "Sb", "Sb", "Sb", "Sb", "Sb", "Sb", "Sb", "Sb", "Sb", "Sb", "Sb", "Sb", "Sb", "Sb", "Sb", "Sb", "Sb", "Sb", "Sb", "Sb", "Sb", "Sb", "Sb", "Sb", "Sb", "Sb", "Sb", "Sb", "Sb", "Sb", "Sb", "Sb", "Sb", "Sb", "Sb", "Sb", "Sb", "Sb", "Sb", "Sb", "Sb"], "positions_angstrom": [[-8.743, -2.966, 13.818], [-6.174, 1.575, 13.738], [-11.491, 1.57, 13.758], [-3.47, -3.017, 13.761], [-11.416, -7.688, 13.926], [-14.052, -3.115, 13.967], [-6.137, -1.488, 13.935], [-3.425, 2.881, 13.75], [-8.785, 3.1, 13.812], [-6.147, 7.577, 13.807], [-8.759, -6.131, 13.793], [-11.424, -1.526, 13.776], [-8.79, 0.235, 13.708], [-6.13, 4.58, 13.865], [-6.111, -4.562, 13.865], [-3.529, -0.044, 13.839], [-11.352, -4.75, 13.735], [-14.064, -0.023, 13.762], [-5.281, -0.021, 12.581], [-13.192, -4.588, 12.639], [-7.893, 4.579, 12.562], [-15.841, -0.013, 12.57], [-7.9, -4.556, 12.6], [-10.574, 0.03, 12.561], [-9.69, -1.5, 11.359], [-7.038, 3.062, 11.367], [-7.049, -6.052, 11.348], [-4.411, -1.521, 11.37], [-1.78, 3.077, 11.325], [-4.409, 7.62, 11.352], [-7.043, -3.055, 11.364], [-4.408, 1.493, 11.348], [-9.697, 1.517, 11.306], [-7.038, 6.083, 11.349], [-9.705, -7.615, 11.372], [-12.336, -3.056, 11.403], [-7.027, -0.013, 11.364], [-4.376, 4.569, 11.398], [-9.667, 4.571, 11.355], [-1.75, 0.013, 11.379], [-9.66, -4.555, 11.367], [-12.321, 0.013, 11.346], [-7.924, -1.526, 10.106], [-5.273, 3.053, 10.112], [-10.564, 3.065, 10.094], [-2.64, -1.516, 10.113], [-10.551, -6.083, 10.104], [-13.196, -1.532, 10.11], [-10.569, -3.042, 10.115], [-7.907, 1.526, 10.106], [-13.21, 1.537, 10.108], [-5.278, -3.047, 10.106], [-2.642, 1.519, 10.102], [-5.269, 6.084, 10.108], [-8.798, -3.048, 8.859], [-6.158, 1.523, 8.859], [-11.437, 1.523, 8.859], [-8.798, 6.095, 8.859], [-0.88, 1.523, 8.859], [-3.519, 6.095, 8.859], [-6.158, -1.523, 8.859], [-3.519, 3.049, 8.859], [-8.798, 3.049, 8.859], [-6.158, 7.62, 8.859], [-8.798, -6.095, 8.859], [-11.437, -1.523, 8.859], [-8.799, 0.0, 8.859], [-6.16, 4.572, 8.859], [-6.16, -4.572, 8.859], [-3.52, 0.0, 8.859], [-11.438, -4.572, 8.859], [-14.078, 0.0, 8.859], [-5.279, -0.0, 7.675], [-2.639, 4.571, 7.675], [-7.918, 4.571, 7.675], [-5.279, 9.143, 7.675], [-7.918, -4.572, 7.675], [-10.558, -0.0, 7.675], [-9.654, -1.565, 6.427], [-7.015, 3.007, 6.427], [-12.294, 3.007, 6.427], [-4.375, -1.565, 6.427], [-1.736, 3.007, 6.427], [-4.375, 7.578, 6.427], [-7.015, -3.008, 6.427], [-4.376, 1.564, 6.427], [-9.655, 1.564, 6.427], [-7.015, 6.136, 6.427], [-9.655, -7.579, 6.427], [-12.294, -3.008, 6.427], [-7.084, -0.0, 6.427], [-4.445, 4.572, 6.427], [-9.724, 4.572, 6.427], [-1.805, -0.0, 6.427], [-9.724, -4.572, 6.427], [-12.363, -0.0, 6.427], [-7.918, -1.524, 5.5], [-5.278, 3.048, 5.5], [-10.557, 3.048, 5.5], [-2.639, -1.524, 5.5], [-10.557, -6.096, 5.5], [-13.197, -1.524, 5.5], [-10.558, -3.048, 5.5], [-7.918, 1.524, 5.5], [-13.197, 1.524, 5.5], [-5.279, -3.048, 5.5], [-2.639, 1.524, 5.5], [-5.279, 6.095, 5.5], [-23.914, -4.603, 16.09], [-27.512, -3.202, 16.015], [-20.733, -2.899, 16.153], [-24.065, -1.107, 15.985], [-28.201, 0.047, 15.993], [-18.354, 1.154, 16.3], [-22.975, 2.787, 16.206], [-26.06, 2.468, 16.132], [-20.674, 8.424, 16.242], [-25.585, -2.285, 18.105], [-29.876, -2.923, 17.689], [-21.167, 0.315, 16.202], [-26.573, 0.413, 18.413], [-26.306, -6.263, 16.247], [-20.181, 4.04, 16.103], [-22.89, 6.203, 16.121], [-21.837, -4.641, 18.208], [-18.693, -1.344, 18.302], [-23.199, -6.609, 20.464], [-27.305, -5.593, 20.464], [-19.68, -3.562, 20.464], [-23.785, -2.546, 20.464], [-27.891, -1.53, 20.464], [-16.16, -0.514, 20.464], [-20.266, 0.502, 20.464], [-24.372, 1.518, 20.464], [-20.853, 4.566, 20.464], [-24.763, -4.916, 21.974], [-28.869, -3.9, 21.974], [-21.244, -1.868, 21.974], [-25.35, -0.852, 21.974], [-29.455, 0.164, 21.974], [-17.724, 1.18, 21.974], [-21.83, 2.195, 21.974], [-25.936, 3.211, 21.974], [-22.417, 6.259, 21.974], [-26.327, -3.223, 24.245], [-30.433, -2.207, 24.245], [-22.808, -0.175, 24.245], [-26.914, 0.841, 24.245], [-25.74, -7.287, 24.245], [-19.288, 2.873, 24.245], [-23.394, 3.889, 24.245], [-22.221, -4.239, 24.245], [-18.702, -1.191, 24.245], [-23.199, -6.609, 25.755], [-27.305, -5.593, 25.755], [-19.68, -3.562, 25.755], [-23.785, -2.546, 25.755], [-27.891, -1.53, 25.755], [-16.16, -0.514, 25.755], [-20.266, 0.502, 25.755], [-24.372, 1.518, 25.755], [-20.853, 4.566, 25.755]]}, "structure_relaxed_by_DFT": {"cell_angstrom": [[-5.279, 9.143, 0.0], [-10.558, -9.143, 0.0], [0.0, 0.0, 31.255]], "elements": ["Ta", "Ta", "Ta", "Ta", "Ta", "Ta", "Ta", "Ta", "Ta", "Ta", "Ta", "Ta", "Ta", "Ta", "Ta", "Ta", "Ta", "Ta", "N", "N", "N", "N", "N", "N", "Ta", "Ta", "Ta", "Ta", "Ta", "Ta", "Ta", "Ta", "Ta", "Ta", "Ta", "Ta", "Ta", "Ta", "Ta", "Ta", "Ta", "Ta", "N", "N", "N", "N", "N", "N", "N", "N", "N", "N", "N", "N", "Ta", "Ta", "Ta", "Ta", "Ta", "Ta", "Ta", "Ta", "Ta", "Ta", "Ta", "Ta", "Ta", "Ta", "Ta", "Ta", "Ta", "Ta", "N", "N", "N", "N", "N", "N", "Ta", "Ta", "Ta", "Ta", "Ta", "Ta", "Ta", "Ta", "Ta", "Ta", "Ta", "Ta", "Ta", "Ta", "Ta", "Ta", "Ta", "Ta", "N", "N", "N", "N", "N", "N", "N", "N", "N", "N", "N", "N", "Sb", "Sb", "Sb", "Sb", "Sb", "Sb", "Sb", "Sb", "Sb", "Sb", "Sb", "Sb", "Sb", "Sb", "Sb", "Sb", "Sb", "Sb", "Sb", "Sb", "Sb", "Sb", "Sb", "Sb", "Sb", "Sb", "Sb", "Sb", "Sb", "Sb", "Sb", "Sb", "Sb", "Sb", "Sb", "Sb", "Sb", "Sb", "Sb", "Sb", "Sb", "Sb", "Sb", "Sb", "Sb", "Sb", "Sb", "Sb", "Sb", "Sb", "Sb", "Sb", "Sb", "Sb"], "positions_angstrom": [[-8.798, -3.021, 13.727], [-6.162, 1.602, 13.738], [-11.529, 1.556, 13.759], [-3.51, -2.984, 13.706], [-11.449, -7.675, 13.874], [-14.059, -3.079, 13.894], [-6.194, -1.499, 13.87], [-3.426, 2.889, 13.698], [-8.823, 3.073, 13.797], [-6.154, 7.544, 13.764], [-8.824, -6.158, 13.748], [-11.385, -1.562, 13.819], [-8.751, 0.248, 13.693], [-6.122, 4.59, 13.806], [-6.117, -4.582, 13.791], [-3.511, -0.021, 13.829], [-11.323, -4.647, 13.737], [-14.046, -0.049, 13.728], [-5.284, -0.006, 12.572], [-13.182, -4.576, 12.617], [-7.909, 4.582, 12.562], [-15.845, -0.017, 12.562], [-7.908, -4.581, 12.544], [-10.561, 0.021, 12.591], [-9.681, -1.517, 11.375], [-7.042, 3.042, 11.366], [-7.038, -6.089, 11.352], [-4.402, -1.524, 11.38], [-1.768, 3.067, 11.34], [-4.402, 7.611, 11.356], [-7.022, -3.044, 11.356], [-4.407, 1.52, 11.355], [-9.68, 1.53, 11.343], [-7.044, 6.095, 11.339], [-9.692, -7.613, 11.38], [-12.318, -3.035, 11.401], [-7.038, -0.015, 11.369], [-4.408, 4.581, 11.404], [-9.679, 4.564, 11.352], [-1.782, 0.013, 11.392], [-9.672, -4.568, 11.342], [-12.319, 0.011, 11.366], [-7.923, -1.526, 10.118], [-5.277, 3.059, 10.124], [-10.558, 3.054, 10.106], [-2.643, -1.513, 10.12], [-10.555, -6.099, 10.117], [-13.194, -1.528, 10.129], [-10.568, -3.039, 10.124], [-7.913, 1.52, 10.117], [-13.207, 1.524, 10.122], [-5.273, -3.045, 10.112], [-2.641, 1.521, 10.12], [-5.27, 6.088, 10.12], [-8.798, -3.048, 8.859], [-6.158, 1.523, 8.859], [-11.437, 1.523, 8.859], [-8.798, 6.095, 8.859], [-0.88, 1.523, 8.859], [-3.519, 6.095, 8.859], [-6.158, -1.523, 8.859], [-3.519, 3.049, 8.859], [-8.798, 3.049, 8.859], [-6.158, 7.62, 8.859], [-8.798, -6.095, 8.859], [-11.437, -1.523, 8.859], [-8.799, 0.0, 8.859], [-6.16, 4.572, 8.859], [-6.16, -4.572, 8.859], [-3.52, 0.0, 8.859], [-11.438, -4.572, 8.859], [-14.078, 0.0, 8.859], [-5.279, -0.0, 7.675], [-2.639, 4.571, 7.675], [-7.918, 4.571, 7.675], [-5.279, 9.143, 7.675], [-7.918, -4.572, 7.675], [-10.558, -0.0, 7.675], [-9.654, -1.565, 6.427], [-7.015, 3.007, 6.427], [-12.294, 3.007, 6.427], [-4.375, -1.565, 6.427], [-1.736, 3.007, 6.427], [-4.375, 7.578, 6.427], [-7.015, -3.008, 6.427], [-4.376, 1.564, 6.427], [-9.655, 1.564, 6.427], [-7.015, 6.136, 6.427], [-9.655, -7.579, 6.427], [-12.294, -3.008, 6.427], [-7.084, -0.0, 6.427], [-4.445, 4.572, 6.427], [-9.724, 4.572, 6.427], [-1.805, -0.0, 6.427], [-9.724, -4.572, 6.427], [-12.363, -0.0, 6.427], [-7.918, -1.524, 5.5], [-5.278, 3.048, 5.5], [-10.557, 3.048, 5.5], [-2.639, -1.524, 5.5], [-10.557, -6.096, 5.5], [-13.197, -1.524, 5.5], [-10.558, -3.048, 5.5], [-7.918, 1.524, 5.5], [-13.197, 1.524, 5.5], [-5.279, -3.048, 5.5], [-2.639, 1.524, 5.5], [-5.279, 6.095, 5.5], [-23.835, -4.615, 15.984], [-27.686, -3.237, 16.085], [-20.855, -3.011, 16.053], [-24.284, -1.24, 15.916], [-28.234, 0.021, 16.001], [-18.433, 1.204, 16.278], [-22.988, 2.854, 16.188], [-26.117, 2.423, 16.12], [-20.772, 8.53, 16.175], [-25.71, -2.381, 18.156], [-29.999, -2.869, 17.725], [-21.25, 0.192, 16.134], [-26.471, 0.41, 18.432], [-26.362, -6.24, 16.179], [-20.191, 4.026, 16.071], [-22.961, 6.224, 16.065], [-21.835, -4.722, 18.213], [-18.621, -1.32, 18.406], [-23.152, -6.687, 20.337], [-27.258, -5.671, 20.337], [-19.632, -3.639, 20.337], [-23.738, -2.623, 20.337], [-27.844, -1.607, 20.337], [-16.113, -0.591, 20.337], [-20.219, 0.424, 20.337], [-24.325, 1.44, 20.337], [-20.806, 4.488, 20.337], [-24.716, -4.994, 21.847], [-28.822, -3.978, 21.847], [-21.197, -1.946, 21.847], [-25.302, -0.93, 21.847], [-29.408, 0.086, 21.847], [-17.677, 1.102, 21.847], [-21.783, 2.118, 21.847], [-25.889, 3.134, 21.847], [-22.37, 6.182, 21.847], [-26.28, -3.3, 24.118], [-30.386, -2.285, 24.118], [-22.761, -0.253, 24.118], [-26.867, 0.763, 24.118], [-25.694, -7.364, 24.118], [-19.242, 2.795, 24.118], [-23.347, 3.811, 24.118], [-22.174, -4.316, 24.118], [-18.655, -1.269, 24.118], [-23.152, -6.687, 25.628], [-27.258, -5.671, 25.628], [-19.632, -3.639, 25.628], [-23.738, -2.623, 25.628], [-27.844, -1.607, 25.628], [-16.113, -0.591, 25.628], [-20.219, 0.424, 25.628], [-24.325, 1.44, 25.628], [-20.806, 4.488, 25.628]]}, "work_of_adhesion_is_capped": "The calculated work to part is larger than the metal's own work of cohesion, so the work of adhesion is the latter. The work to part is the interface's, and a margin of under about 0.1 J/m² doesn't settle which would break first.", "notes_on_the_results": {"warnings": ["The first layer's atoms have moved sideways against one another by 1.2 Å in rms, so that layer has turned or rearranged under the rest of the film, and the results are for that structure. In PET-MAD this placing takes 2.51 J/m² to part, against a median of 2.37 for all 16.", "Relaxed from where they part, the two sides would give 3.17 J/m². The work to part is less, since a side lies lower when it's relaxed as it was first made.", "In every placing that PET-MAD tried, some atom left its layer, so this interface is not abrupt."]}, "run_times": ["search of a film's placings with PET-MAD (162 atoms): 404 s on 16 vCPUs (AMD EPYC).", "r²SCAN+rVV10 relaxation of a slab, 6 runs (54 to 162 atoms): 25 to 1,356 s each on 16 vCPUs (AMD EPYC, Intel Xeon)."]}